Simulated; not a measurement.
{"formula": "La2FeGeO6", "space_group": "P-1", "property": "altermagnetism and spin splitting", "method": {"name": "r²SCAN+U (U = 2.5 eV on Fe)", "program": "dft", "known_error": "Its classing of a given order agreed with a second analysis for all 137 antiferromagnets in our tests, so it is as sure as the calculated order and structure."}, "notes": ["The remaining notes are on the crystal's structure and ground state.", "In our tests on oxides, the gap in r²SCAN with a U missed measured ones by 0.5 eV on average, and was about as often too wide as too narrow.", "r²SCAN+U can choose the wrong magnetic order, or give one to a crystal that really has none.", "With a U, an order of the d orbitals can distort a crystal far more than it really does."], "caution": "The crystal's structure or ground state is in some doubt; see the notes after the results.", "structure": {"cell": {"a": 5.465, "b": 5.482, "c": 5.528, "alpha": 61.04, "beta": 61.32, "gamma": 62.14}, "sites": [["La", "2i", 0.2471, 0.254, 0.2508], ["Fe", "1a", 0, 0, 0], ["Ge", "1h", 0.5, 0.5, 0.5], ["O", "2i", 0.1965, 0.3205, 0.7311], ["O", "2i", 0.2572, 0.8053, 0.6619], ["O", "2i", 0.3405, 0.7145, 0.1913]], "relaxed_in": "r²SCAN+U (U = 2.5 eV on Fe)", "starting_structure": "a calculated one from the Alexandria database"}, "values": {"is_altermagnet": false, "largest_spin_moment_within_a_sphere_μB": 3.41}, "ground_state": {"method": "r²SCAN+U", "program": "dft", "energy_above_hull_meV_per_atom": 8, "magnetic_order": "antiferromagnetic"}, "notes_on_the_results": {"notes": ["In the calculated order, spins are opposed in all of the Fe–Fe pairs at 5.46 Å and in all at 5.48 Å. The real crystal's pattern can be another.", "It isn't an altermagnet, since a translation takes one spin's atoms to the other's, which makes the two spins' bands the same at every k-point. None of the orders that were searched is one.", "The remaining notes are on the crystal's structure and ground state.", "The crystal's relaxation began in space group R-3 with 10 atoms in the primitive cell, and didn't keep that symmetry.", "The lowest calculated mixture of competing phases rests on the fitted energy of Fe, with which that metal's compounds are usually off by 0.1 eV for each of its atoms, and seldom by over 0.3. Alloys and other metal-rich compounds of Fe are left out in r²SCAN+U, and one of them might lower the mixture."]}}